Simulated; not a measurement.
{"formula": "FeSn2", "space_group": "I4/mcm", "property": "shifts of the vibrations at Γ with pressure", "method": {"name": "harmonic modes at Γ, from force constants by displacements in r²SCAN, in cells with 2% less and more volume, with the shape and atoms relaxed, in the same magnetic order", "program": "The DFT code, with our own scripts for the modes and their slopes", "known_error": "In our only test on a metal, Sb, the slope was nearly twice the measured one, while in 14 insulators without moments, half of 62 measured slopes, all under 10 cm⁻¹ per GPa, were met within 0.4."}, "notes": ["A Grüneisen parameter is −d ln ν/d ln V, and a slope is that times the frequency over the bulk modulus, both at zero pressure and 0 K.", "In our tests, two codes' Grüneisen parameters differed by up to 0.15 for lines above 170 cm⁻¹, and mostly by up to 0.4 for those from 90 to 150, and none under 90 was compared. For a line near 90 cm⁻¹ that pressure softens fast, they were −5.9 and −4.4.", "The k-points can move a metal's low modes far: in our tests a denser mesh raised one by half in one metal, and made a large imaginary one real in another.", "The values leave out spin–orbit coupling.", "The remaining notes are on the crystal's structure and ground state.", "r²SCAN puts the magnetic metals Cr, Fe and Co too low in energy beside many of their compounds, so one that has been made can seem unstable, most of all where that element is among its competing phases. r²SCAN puts grey tin, the reference for Sn, about 0.1 eV per atom too far below white tin, the metal (against the real difference in Mehl et al., arXiv:2010.07168). So a metal's formation energy can be about 0.1 eV too high for each Sn atom, as our fit to measured intermetallics also finds, with a wide scatter. That changes its energy above the hull only where elemental Sn is a competing phase.", "r²SCAN can give a metal moments that are too large, or that the real one lacks, and can choose the wrong order."], "caution": "Some of these results are doubtful; see the notes after them.", "structure": {"cell": {"a": 6.589, "c": 5.311}, "sites": [["Fe", "4a", 0, 0, 0.25], ["Sn", "8h", 0.1611, 0.6611, 0]], "relaxed_in": "r²SCAN", "starting_structure": "a measured one from the Crystallography Open Database"}, "values": {"highest_mode_slope_cm-1_per_GPa": 5.3, "highest_mode_gruneisen_parameter": 2.14, "least_gruneisen_parameter_of_modes_from_50_cm-1": 1.4, "modes": [{"frequency_cm-1": 103, "symmetry": "Eu", "allowed_in": "infrared", "gruneisen_parameter": 1.8, "slope_cm-1_per_GPa": 2.4, "kinetic_energy_and_motion": "Sn 89%"}, {"frequency_cm-1": 106, "symmetry": "B1u", "allowed_in": "neither Raman nor infrared", "gruneisen_parameter": 2.0, "slope_cm-1_per_GPa": 2.7, "kinetic_energy_and_motion": "Sn 100%"}, {"frequency_cm-1": 119, "symmetry": "B1g", "allowed_in": "Raman", "gruneisen_parameter": 1.9, "slope_cm-1_per_GPa": 2.8, "kinetic_energy_and_motion": "Sn 100%"}, {"frequency_cm-1": 120, "symmetry": "A2g", "allowed_in": "neither Raman nor infrared", "gruneisen_parameter": 1.4, "slope_cm-1_per_GPa": 2.1, "kinetic_energy_and_motion": "Sn 90%"}, {"frequency_cm-1": 131, "symmetry": "A2u", "allowed_in": "infrared", "gruneisen_parameter": 2.3, "slope_cm-1_per_GPa": 3.9, "kinetic_energy_and_motion": "Fe 81%, Sn 19%"}, {"frequency_cm-1": 135, "symmetry": "Eg", "allowed_in": "Raman", "gruneisen_parameter": 1.6, "slope_cm-1_per_GPa": 2.8, "kinetic_energy_and_motion": "Sn 97%"}, {"frequency_cm-1": 148, "symmetry": "A1g", "allowed_in": "Raman", "gruneisen_parameter": 1.8, "slope_cm-1_per_GPa": 3.4, "kinetic_energy_and_motion": "Sn 100%"}, {"frequency_cm-1": 153, "symmetry": "B2g", "allowed_in": "Raman", "gruneisen_parameter": 2.0, "slope_cm-1_per_GPa": 4.0, "kinetic_energy_and_motion": "Sn 100%"}, {"frequency_cm-1": 188, "symmetry": "Eu", "allowed_in": "infrared", "gruneisen_parameter": 2.4, "slope_cm-1_per_GPa": 5.7, "kinetic_energy_and_motion": "Fe 70%, Sn 30%"}, {"frequency_cm-1": 191, "symmetry": "A2g", "allowed_in": "neither Raman nor infrared", "gruneisen_parameter": 2.35, "slope_cm-1_per_GPa": 5.6, "kinetic_energy_and_motion": "Fe 90%"}, {"frequency_cm-1": 198, "symmetry": "Eg", "allowed_in": "Raman", "gruneisen_parameter": 2.14, "slope_cm-1_per_GPa": 5.3, "kinetic_energy_and_motion": "Fe 97%"}], "bulk_modulus_GPa": 80, "percent_change_of_axes_for_1_percent_of_volume": {"a": 0.36, "c": 0.29}}, "ground_state": {"method": "r²SCAN", "program": "dft", "energy_above_hull_meV_per_atom": 124, "magnetic_order": "antiferromagnetic"}, "notes_on_the_results": {"notes": ["If it's really a metal, free electrons largely hide the infrared lines.", "A separate calculation of its harmonic spectrum, by frozen waves, found no imaginary mode at its own wavevectors."]}, "run_times": {"this_property": ["r²SCAN relaxation in a fixed cell, 5 runs (12 atoms, 384 k-points, spin-polarised): from 13 s (1 step) to 28 s (2 steps) on 16 vCPUs (AMD EPYC), summing to 92 s.", "r²SCAN finite-difference Γ-point phonons with their ground state, 3 runs (12 atoms, 384 k-points, spin-polarised): 8.8 to 9.7 min each on 16 vCPUs (AMD EPYC), summing to 27 min.", "Together these used 7.7 vCPU-hours."]}}